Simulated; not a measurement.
{"formula": "Cr2V2OF6", "space_group": "Fd-3m", "property": "magnetic ground state among collinear orders", "method": {"name": "r²SCAN+U (U = 1 eV on Cr and 1 eV on V)", "program": "dft", "known_error": "On oxides and halides with a U in our tests, it told rightly whether a magnet has a net moment or is an antiferromagnet in 158 of 184, missed measured ordered moments by 0.3 μB on average, and gave an order to 10 of 11 that really have none. Its competing phases and elements may have used any of our builds. Put on one zero, their energies agreed within 0.13 meV per atom in nine of ten, but about one magnetic run in fifty ended in another state."}, "notes": ["The moments are spins alone, and a site's is that within a sphere whose radius is about 0.4 of its atom's shortest bond.", "In our tests on five chlorides and bromides, the gap in r²SCAN with a U was up to 1.5 eV too narrow. We have tested no fluoride, whose gap may be several eV too narrow."], "caution": "Some of these results are doubtful; see the notes after them.", "values": {"magnetic_order": "ferrimagnetic", "kind_of_order_is_decided_in_this_method": true, "net_moment_μB_per_formula_unit": 11.0, "magnetisation_T": 0.98, "site_moments_μB": {"Cr": 3.4, "V": [2.19, -2.17], "O": -0.09, "F": 0.02}, "list_of_orders": [{"order": "the ground state's order (spins opposed in none of the Cr–Cr pairs at 3.59 Å and 1/4 of the Cr–V pairs at 3.59 Å)", "energy_meV_per_magnetic_atom": -1.9}, {"order": "parallel spins", "energy_meV_per_magnetic_atom": 0}, {"order": "spins opposed in none of the Cr–Cr pairs at 3.59 Å and half of the Cr–V pairs at 3.59 Å", "energy_meV_per_magnetic_atom": 2.0}, {"order": "Cr opposed to V (spins opposed in none of the Cr–Cr pairs at 3.59 Å and all of the Cr–V pairs at 3.59 Å)", "energy_meV_per_magnetic_atom": 28}]}, "structure": {"origin_choice": 2, "cell": {"a": 10.138}, "sites": [["Cr", "16c", 0, 0, 0], ["V", "16d", 0.5, 0.5, 0.5], ["O", "8a", 0.125, 0.125, 0.125], ["F", "48f", 0.406, 0.125, 0.125]], "relaxed_in": "r²SCAN+U (U = 1 eV on Cr and 1 eV on V)", "starting_structure": "a calculated one from the Open Quantum Materials Database"}, "ground_state": {"method": "r²SCAN+U", "program": "dft", "energy_above_hull_meV_per_atom": 169}, "notes_on_the_results": {"notes": ["By their coarse meshes of k-points, the list's energies can be several meV off.", "The lowest calculated mixture of competing phases rests on the fitted energy of Cr, with which that metal's compounds are usually off by 0.1 eV for each of its atoms, and seldom by over 0.3. Alloys and other metal-rich compounds of Cr are left out in r²SCAN+U, and one of them might lower the mixture.", "Spins are opposed in 1/4 of the Cr–V pairs at 3.58 Å and in half of the V–V pairs at 3.58 Å.", "This is the lowest state found from 24 collinear starts. The list's distances and energies, per Cr or V atom, are from rougher runs with fewer k-points, on the structure relaxed from parallel spins. With the two compared states relaxed and with the full k-points, this state lies 3.1 meV per Cr or V atom below parallel spins. The list leaves out further states, from +6.3 up.", "In its magnetic order, a distortion strains the crystal by up to 0.5% and shifts atoms by up to 0.01 Å, which is averaged out in the structure that is given. Before that averaging, 3/4 of Cr has 2 O at 2.20 Å and 1/4 has 2 O at 2.18 Å.", "The electrons with a U may settle in several states, and this is the lowest that a search found in this cell."]}}